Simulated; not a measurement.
{"formula": "K3Sm2AcTe6", "space_group": "C2/m", "property": "effective masses", "method": {"name": "r²SCAN+rVV10 without spin–orbit coupling or phonons, as the bare bands' conductivity masses, averaged over each edge's carriers at 300 K", "program": "Our DFT code and BoltzTraP2 26.3.1", "known_error": "We have no test with 4f electrons in the core, and in our tests against HSE06 with spin–orbit coupling, r²SCAN's mean masses were 8% off for the electrons of 12 semiconductors and 13% off for the holes of nine, which were mostly too light."}, "notes": ["A carrier's mass is the harmonic mean over directions.", "The distance to the next band is the least at one k-point, among the states within 0.1 eV of the edge.", "Spin–orbit coupling on its heavy atoms can change the masses markedly.", "Real 4f levels, which are left out, can lie within the gap, and then take the place of a band edge.", "Coordinates of k are in the reciprocal axes of the conventional cell.", "The remaining notes are on the crystal's structure and ground state.", "Sm is calculated as trivalent, with its 4f electrons held in the core, so their moment and levels are left out. Its PAW file is pslibrary's, regenerated with an added f projector that was set by agreement with VASP.", "Sm's empty 4f level may really lie below the conduction band, and narrow the gap.", "The gap in r²SCAN+rVV10 is typically 20 to 30% too narrow, by our tests.", "With spin–orbit coupling a gap in r²SCAN+rVV10 is usually too narrow, so it needn't be nearer the real one than the gap without.", "The ground state's values with spin–orbit coupling are our DFT code's without it, plus the changes that VASP finds in r²SCAN, since our DFT code can't add it with our PAW files that hold 4f electrons in the core."], "caution": "The crystal's structure or ground state is in some doubt; see the notes after the results.", "values": {"electron_mass_mₑ": 0.5, "electron_masses_by_direction_mₑ": {"along b": 0.43, "at 6° from a": 0.46, "at 6° from the normal to the ab plane": 0.7}, "electron_density_of_states_mass_mₑ": 1.2, "effective_density_of_conduction_states_at_300_K_per_cm3": 3.2e+19, "conduction_bottom_at": "zone-boundary point k = (0, 1, 0)", "distance_to_the_next_conduction_band_eV": 0.26, "hole_mass_mₑ": 0.66, "hole_masses_by_direction_mₑ": {"along a": 0.48, "along b": 0.49, "normal to the ab plane": 2.2}, "hole_density_of_states_mass_mₑ": 1.1, "effective_density_of_valence_states_at_300_K_per_cm3": 2.9e+19, "valence_top_at": "Γ", "distance_to_the_next_valence_band_eV": 0.0}, "structure": {"cell": {"a": 8.018, "b": 13.891, "c": 8.539, "beta": 108.3}, "sites": [["K", "2a", 0, 0, 0], ["K", "4g", 0, 0.3372, 0], ["Sm", "4h", 0, 0.1673, 0.5], ["Ac", "2d", 0, 0.5, 0.5], ["Te", "4i", 0.2253, 0, 0.7185], ["Te", "8j", 0.2472, 0.3263, 0.7197]], "relaxed_in": "r²SCAN+rVV10", "starting_structure": "a calculated one from the Alexandria database"}, "ground_state": {"method": "r²SCAN+rVV10", "program": "our DFT code", "energy_above_hull_meV_per_atom": 7, "magnetic_order_without_4f_moments": "none"}, "notes_on_the_results": {"notes": ["The remaining notes are on the crystal's structure and ground state.", "The ground state's band edges weren't searched for again with spin–orbit coupling, so its gap with that may be too wide."]}, "run_times": {"this_property": ["Our DFT code, r²SCAN+rVV10 single point with band energies, 6 runs (12 atoms, 3×3×3 k-mesh): from 25 s (bands at 39 k-points) to 2.2 min (bands at 273 k-points) on 16 vCPUs (Intel Xeon), summing to 8.2 min.", "BoltzTraP2, band interpolation and Boltzmann transport (12 atoms, 6 bands, 768 irreducible k-points): 30 s on 4 vCPUs (AMD EPYC).", "Together these used 2.2 vCPU-hours."]}}